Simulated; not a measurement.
{"series": "Ru(EtCp)* → Ru(cyclo[C(CH2CH2)CHCHCHCH])* + H* (EtCp is ethylcyclopentadienyl, C7H9), on the clean faces of conductors", "what_changes": "the face", "about": "These values are gathered from the members' own records, and the series may have further members that aren't given here. A pair of members is compared in the methods that have both. The methods disagree on it if two put it in opposite orders, each by more than any stated margin, and it's otherwise too close to tell if one is within that margin. Signs are counted likewise. A percentage is null where the mean size is within the margin. Agreement between methods doesn't show that they're right.", "quantities": [{"quantity": "the reaction's energy, in eV", "methods_and_checks": ["Plane-wave PAW DFT. rev-vdW-DF2 made the structures and vibrations, from starts that learned potentials proposed, and r²SCAN+rVV10, optB88-vdW and RPBE are single points on those structures. optB88-vdW is close kin to rev-vdW-DF2, so their agreement shows little, and RPBE has no dispersion, so it binds large fragments too weakly. A star marks what is adsorbed. Each fragment is alone in its cell on a clean face, where a film that grows is crowded and rough. Energies are electronic, with no zero-point energy unless they say so. Against 9 binding energies of H, O and small molecules on Ru, Rh and Ir, derived from measurements, the mean absolute error was 0.33 eV (29% of the mean size) in rev-vdW-DF2, 0.49 (43%) in r²SCAN+rVV10, 0.33 (29%) in optB88-vdW and 0.29 (25%) in RPBE. In rev-vdW-DF2, all of them were too strong. RPBE's error is mostly that of NH₃ and two alkanes, which it binds too weakly or not at all. In rev-vdW-DF2, 7 differences between them of over 0.2 eV (0.61 on average) were 25% off, and 100% had the right sign. So rev-vdW-DF2 missed our pass mark (0.2 eV and 25%, with differences under 50% off and 85% right in sign). Trends between faces are barely tested. No measured case had a halogen, a precursor or a large ligand, or was on Mo or a compound. In all 26 whole reactions that were checked against tabulated enthalpies (of metal halides, carbonyls and RuO₄), all four methods put the way from the gaseous precursor to the film too far uphill, by a mean 1.6 to 1.9 eV a molecule (47% to 57% of the mean size). Their spread doesn't show this error, and how it's shared among the steps is unknown."], "members": [{"member": "Ru(10-11)", "rev-vdW-DF2": -0.24, "r²SCAN+rVV10": -0.35, "optB88-vdW": -0.09, "RPBE": 0.11}, {"member": "RuAl(110)", "rev-vdW-DF2": 0.04, "r²SCAN+rVV10": -0.17, "optB88-vdW": 0.26, "RPBE": 0.46}], "agreement": {"margin": 0.05, "all methods but RPBE": {"on_each_member's_sign": {"agree": 1, "disagree": 1}, "on_each_pair's_order": {"agree": 1, "disagree": 0}}, "all methods": {"on_each_member's_sign": {"agree": 0, "disagree": 2}, "on_each_pair's_order": {"agree": 1, "disagree": 0}}, "r²SCAN+rVV10 against rev-vdW-DF2": {"on_each_member's_sign": {"agree": 1, "disagree": 0, "too_close_to_tell": 1}, "on_each_pair's_order": {"agree": 1, "disagree": 0}, "mean_difference": -0.16, "mean_absolute_difference_as_percent_of_the_mean_size": 114.3, "mean_absolute_difference_in_changes_between_members_as_percent_of_their_mean_size": 35.7}, "optB88-vdW against rev-vdW-DF2": {"on_each_member's_sign": {"agree": 1, "disagree": 0, "too_close_to_tell": 1}, "on_each_pair's_order": {"agree": 1, "disagree": 0}, "mean_difference": 0.185, "mean_absolute_difference_as_percent_of_the_mean_size": 132.1, "mean_absolute_difference_in_changes_between_members_as_percent_of_their_mean_size": 25.0}, "RPBE against rev-vdW-DF2": {"on_each_member's_sign": {"agree": 0, "disagree": 1, "too_close_to_tell": 1}, "on_each_pair's_order": {"agree": 1, "disagree": 0}, "mean_difference": 0.385, "mean_absolute_difference_as_percent_of_the_mean_size": 275.0, "mean_absolute_difference_in_changes_between_members_as_percent_of_their_mean_size": 25.0}}}, {"quantity": "the barrier, as the rise from the reactants to the highest of them, the top and the products, in eV", "methods_and_checks": ["Plane-wave PAW DFT. rev-vdW-DF2 made the structures and vibrations, from starts that learned potentials proposed, and r²SCAN+rVV10, optB88-vdW and RPBE are single points on those structures. optB88-vdW is close kin to rev-vdW-DF2, so their agreement shows little, and RPBE has no dispersion, so it binds large fragments too weakly. A star marks what is adsorbed. Each fragment is alone in its cell on a clean face, where a film that grows is crowded and rough. Energies are electronic, with no zero-point energy unless they say so. Against 15 barriers of small molecules on Ru, Rh, Ir and NiAl, derived from measurements (three are those of functionals that match molecular beams, one of them RPBE), the mean absolute error was 0.41 eV (46% of the mean size) in rev-vdW-DF2, 0.50 (55%) in r²SCAN+rVV10, 0.35 (39%) in optB88-vdW and 0.16 (18%) in RPBE. On average rev-vdW-DF2 put the 7 from the gas 0.56 eV (77%) too low, the 5 splittings on the surface 0.29 eV (31%) too low and the 3 recombinations 0.28 eV (22%) too high. In rev-vdW-DF2, 29 differences between them of over 0.2 eV (0.87 on average) were 58% off, and 86% had the right sign. So rev-vdW-DF2 missed our pass mark (0.2 eV and 25%, with differences under 50% off and 85% right in sign). RPBE met it. Trends between faces are barely tested. No measured case had a halogen, a precursor or a large ligand, or was on Mo or a silicide. In all 26 whole reactions that were checked against tabulated enthalpies (of metal halides, carbonyls and RuO₄), all four methods put the way from the gaseous precursor to the film too far uphill, by a mean 1.6 to 1.9 eV a molecule (47% to 57% of the mean size). Their spread doesn't show this error, and how it's shared among the steps is unknown."], "members": [{"member": "Ru(10-11)", "rev-vdW-DF2": 0.61, "r²SCAN+rVV10": 0.61, "optB88-vdW": 0.7, "RPBE": 0.81}, {"member": "RuAl(110)", "rev-vdW-DF2": 0.64, "r²SCAN+rVV10": 0.63, "optB88-vdW": 0.75, "RPBE": 0.84}], "agreement": {"margin": 0.05, "all methods but RPBE": {"on_each_member's_sign": {"agree": 2, "disagree": 0}, "on_each_pair's_order": {"agree": 0, "disagree": 0, "too_close_to_tell": 1}}, "all methods": {"on_each_member's_sign": {"agree": 2, "disagree": 0}, "on_each_pair's_order": {"agree": 0, "disagree": 0, "too_close_to_tell": 1}}, "r²SCAN+rVV10 against rev-vdW-DF2": {"on_each_member's_sign": {"agree": 2, "disagree": 0}, "on_each_pair's_order": {"agree": 0, "disagree": 0, "too_close_to_tell": 1}, "mean_difference": -0.005, "mean_absolute_difference_as_percent_of_the_mean_size": 0.8, "mean_absolute_difference_in_changes_between_members_as_percent_of_their_mean_size": null}, "optB88-vdW against rev-vdW-DF2": {"on_each_member's_sign": {"agree": 2, "disagree": 0}, "on_each_pair's_order": {"agree": 0, "disagree": 0, "too_close_to_tell": 1}, "mean_difference": 0.1, "mean_absolute_difference_as_percent_of_the_mean_size": 16.0, "mean_absolute_difference_in_changes_between_members_as_percent_of_their_mean_size": null}, "RPBE against rev-vdW-DF2": {"on_each_member's_sign": {"agree": 2, "disagree": 0}, "on_each_pair's_order": {"agree": 0, "disagree": 0, "too_close_to_tell": 1}, "mean_difference": 0.2, "mean_absolute_difference_as_percent_of_the_mean_size": 32.0, "mean_absolute_difference_in_changes_between_members_as_percent_of_their_mean_size": null}}}]}